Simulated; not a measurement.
{"formula": "Nb2VZn", "space_group": "P4/mmm", "property": "relaxed structure and formation energy", "method": {"name": "r²SCAN", "program": "dft", "known_error": "On alloys and other crystals with few anions or none in our tests, it missed measured formation enthalpies by 0.05 eV per atom and volumes by 1.5% on average. Its competing phases and elements may have used any of our builds. Put on one zero, their energies agreed within 0.13 meV per atom in nine of ten, but about one magnetic run in fifty ended in another state."}, "notes": ["A learned potential took the relaxation's first steps, and DFT finished it. No distortion of lower symmetry was looked for, except any that an order of spins or orbitals brings, so the crystal may be unstable against one.", "The hull is built from a list of measured and predicted phases of these elements, in the same method. Most of those were relaxed by a learned potential and then loosely by DFT, which in a few left the potential's cell as it was.", "In our tests the cohesive energies of 22 transition metals missed by 0.4 eV per atom on average, and a compound carries its elements' errors in proportion.", "The states at the Fermi level are averaged over about 0.1 eV.", "The formation energy is relative to bcc Nb, bcc V and hcp Zn.", "Our list of phases has no other structure of this formula, so none was compared."], "structure": {"cell": {"a": 3.25, "c": 5.997}, "sites": [["Nb", "2g", 0, 0, 0.242], ["V", "1c", 0.5, 0.5, 0], ["Zn", "1d", 0.5, 0.5, 0.5]], "relaxed_in": "r²SCAN", "before_relaxation": {"source": "a calculated one from the Alexandria database", "space_group": "P4/mmm", "cell": {"a": 3.268, "c": 6.045}, "sites": [["Nb", "2g", 0, 0, 0.2427], ["V", "1c", 0.5, 0.5, 0], ["Zn", "1d", 0.5, 0.5, 0.5]]}}, "values": {"formation_energy_eV_per_atom": -0.026, "energy_above_hull_meV_per_atom": 92, "cohesive_energy_eV_per_atom": 4.78, "band_gap_eV": 0.0, "states_at_fermi_level_per_eV_per_atom": 0.85, "unenhanced_sommerfeld_coefficient_mJ_per_K2_per_mol_of_atoms": 2.01, "density_g_per_cm3": 7.92, "volume_Å3_per_atom": 15.83, "magnetic_order": "none", "dimensions_of_bonding": 3, "is_polar": false, "nearest_neighbours_Å": {"Nb–V": 2.72, "Nb–Zn": 2.77}, "neighbours": {"Nb": "4 V at 2.72 Å, 4 Zn at 2.77 Å and 6 Nb (1 at 2.90, 1 at 3.09 and 4 at 3.25 Å)", "V": "8 Nb at 2.72 Å, 2 Zn at 3.00 Å and 4 V at 3.25 Å", "Zn": "8 Nb at 2.77 Å, 2 V at 3.00 Å and 4 Zn at 3.25 Å"}, "lowest_mixture_of_other_formulas": [{"formula": "Nb6Zn7", "space_group": "R-3m", "share_of_atoms": 0.464, "formation_energy_eV_per_atom": -0.204, "structure_is_from": "the Materials Project"}, {"formula": "NbV2", "space_group": "P6_3/mmc", "share_of_atoms": 0.375, "formation_energy_eV_per_atom": -0.063, "structure_is_by_analogy": true}, {"formula": "Nb", "share_of_atoms": 0.161}], "energy_above_that_mixture_meV_per_atom": 92}, "notes_on_the_results": {"notes": ["No lower state came from starting with parallel or opposed spins."]}, "run_times": {"relaxation_and_ground_state": ["The learned potential PET-OMat, first guess at the structure, which DFT may not use (4 atoms): 9 s on 4 vCPUs (AMD EPYC).", "r²SCAN single point, 16 runs: from 9 s (4 atoms, 486 k-points, light settings) to 34 s (8 atoms, 256 k-points, spin-polarised, light settings) on 4 vCPUs (Intel Xeon), summing to 4.3 min.", "r²SCAN relaxation (4 atoms, 576 k-points, 5 steps): 19 s on 4 vCPUs (Intel Xeon).", "r²SCAN relaxation (4 atoms, 3,200 k-points, 5 steps): 31 s on 16 vCPUs (Intel Xeon).", "r²SCAN single point with band energies (4 atoms, 720 k-points, bands at 306 k-points): 15 s on 4 vCPUs (Intel Xeon).", "Together these used 28 vCPU-minutes."]}}